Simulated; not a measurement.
{"formula": "C10H14B2CdCl4N2O4", "space_group": "P-1", "property": "refractive index and optical absorption", "method": {"name": "r²SCAN+rVV10 by independent particles, moved to HSE06's gap, without excitons, local fields, phonons or spin–orbit coupling", "program": "dft", "known_error": "In our tests on 54 crystals with direct gaps over 1.2 eV, it missed the refractive index measured below the gap by 3% on average, while Abbe numbers were about a quarter too high, and absorption near the edge was often only half the measured."}, "notes": ["Local fields would lower the index and the absorption most for light polarised perpendicular to its chains.", "The onsets share the error of HSE06's gap. In our tests on 150 semiconductors to which it gave 1 to 4 eV, HSE06 missed the measured gap by 0.3 eV on average, and was up to about 1 eV too narrow in ionic ones.", "Coordinates of k are in the reciprocal axes of the conventional cell.", "The remaining notes are on the crystal's structure and ground state.", "The gap in r²SCAN+rVV10 is typically 20 to 30% too narrow, by our tests."], "structure": {"cell": {"a": 3.756, "b": 7.839, "c": 14.106, "alpha": 84.73, "beta": 81.66, "gamma": 79.11}, "sites": [["N", "2i", 0.4742, 0.3855, 0.7794], ["H", "2i", 0.0525, 0.0433, 0.3113], ["H", "2i", 0.1099, 0.1098, 0.5451], ["H", "2i", 0.3062, 0.5107, 0.4519], ["H", "2i", 0.3257, 0.2248, 0.2034], ["H", "2i", 0.399, 0.2821, 0.8232], ["H", "2i", 0.4707, 0.5243, 0.897], ["H", "2i", 0.5124, 0.7512, 0.3394], ["Cd", "1a", 0, 0, 0], ["B", "2i", 0.1851, 0.1916, 0.409], ["C", "2i", 0.3037, 0.345, 0.3378], ["C", "2i", 0.3574, 0.4962, 0.3755], ["C", "2i", 0.3621, 0.3369, 0.2381], ["C", "2i", 0.4678, 0.6306, 0.3156], ["C", "2i", 0.4767, 0.4737, 0.1805], ["O", "2i", 0.0696, 0.0523, 0.3799], ["O", "2i", 0.198, 0.2047, 0.5034], ["Cl", "2i", 0.0953, 0.0449, 0.8088], ["Cl", "2i", 0.3858, 0.2373, 0.0027]], "relaxed_in": "r²SCAN+rVV10", "starting_structure": "a measured one from the Crystallography Open Database"}, "values": {"refractive_index_at_long_wavelengths": 1.76, "electronic_permittivity": 3.09, "refractive_index_at_589_nm": 1.8, "refractive_index_at_589_nm_by_polarisation": {"at 26° from a": 1.62, "at 30° from c": 1.87, "at 26° from b": 1.89}, "birefringence_at_long_wavelengths": 0.245, "birefringence_at_589_nm": 0.269, "abbe_number": 28, "onset_of_direct_absorption_at_1_per_μm_eV": 3.94, "onset_above_band_gap_eV": 0.36, "onset_of_direct_absorption_at_10_per_μm_eV": 4.21, "direct_absorption_at_589_nm_per_μm": 0, "efficiency_of_an_ideal_solar_cell_0.5_μm_thick_by_direct_absorption_percent": 0.2}, "ground_state": {"method": "r²SCAN+rVV10", "program": "dft", "energy_above_hull_meV_per_atom": 184, "magnetic_order": "none"}, "notes_on_the_results": {"notes": ["Every transition is moved up by 0.94 eV, which makes the least direct gap 3.70 eV, as in HSE06. The band gap in HSE06 is 3.58 eV, and without phonons nothing is absorbed between the two.", "The transition across r²SCAN+rVV10's least direct gap, at the zone-boundary point k = (0, 0.5, 0.5), is weak: its Kane energy 2|p|²/m is 0.02 eV, as a mean over polarisations. That is summed over the 2 transitions within about 0.03 eV of the lowest. The first transition at that point whose mean Kane energy is 1 eV or more lies 1.34 eV higher.", "Some polarisation reaches 1 per μm at 3.76 eV, and at 4.17 eV all of them do, a spread of 0.41 eV. The first polarisation lies at 44° from b and the last at 13° from a, 83° apart. In between, the strongest absorption falls back to 1.5 per μm, at 3.92 eV.", "Up to 11 eV, the mean ε₂, smoothed, has 5 peaks, of which the lowest in energy and the most prominent are 0.56 at 4.2 eV, 4.1 at 6.3 eV, 2.4 at 7.5 eV and 2.3 at 8.8 eV."]}, "run_times": {"this_property": ["HSE06 single point with band energies (37 atoms, 24 k-points, bands at 6 k-points): 41 s on 16 vCPUs (AMD EPYC).", "r²SCAN+rVV10 single point with independent-particle optics, 2 runs (37 atoms, 42 k-points): 21 s (1 k-point for the optics, 54 empty bands) and 2.8 min (95 empty bands) on 16 vCPUs (AMD EPYC).", "Together these used 62 vCPU-minutes."]}}